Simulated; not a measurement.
{"reaction": "Ti(iBu)(NMe2)3 → Ti(NMe2)3 + iBu", "what": "Loss of iBu from tris(dimethylamido)(isobutyl)titanium as a radical, in the gas", "ligands": {"iBu": "isobutyl", "NMe2": "dimethylamido"}, "about": "Each species is calculated as one uncharged molecule in vacuum, in its lowest form found, whatever its form in a real solid, liquid or vapour. Molecules are chosen to fill series, and some have never been made.", "series": ["Loss of iBu from M(iBu)(NMe2)3 as a radical, in the gas", "Loss of X from Ti(NMe2)3X as a radical, in the gas", "Loss of iBu from Ti(iBu)Z3 as a radical, in the gas"], "method": {"program": "The DFT code, in Gaussian basis sets, with all electrons and scalar relativity (X2C).", "structures": "Shapes, conformers and spins were searched with the learned potential OrbMol-v2. The lowest few of each spin were then relaxed in PBE0-D3(BJ), which also gave the harmonic vibrations. That used x2c-TZVPPall on C and H, and the energies' basis on other atoms.", "energies": "Single points on those structures, each with a search for lower electronic states, in x2c-TZVPPall (quadruple zeta from K on) with added diffuse functions, and with no counterpoise correction. Open shells are unrestricted, and so is a singlet where that lowers it. Each species has the spin that is lowest in ωB97M-V, which is the main method. ωB97M(2) is a double hybrid. Its second-order term can fail badly for a partly filled d shell, above all in the first row.", "CCSD(T)": "On restricted Hartree–Fock orbitals, in x2c-TZVPPall, plus MP2's change on going to x2c-QZVPPall with added diffuse functions. Hf to Hg instead have cc-pwCVTZ-PP and cc-pwCVQZ-PP, with core potentials. The valence is correlated, with any shells just under it, and the rest is frozen. It isn't extrapolated to a complete basis.", "thermal_terms": "An ideal gas at 1 bar, of rigid rotors with PBE0-D3(BJ)'s unscaled harmonic vibrations. The entropy of modes under about 100 cm⁻¹ is damped by Grimme's formula. Only one conformer counts, so entropies and free energies of floppy molecules are rough. All the methods share these terms, and the spin–orbit shift.", "charges_and_bond_orders": "Intrinsic charges and spin populations come from the DFT code's own form of intrinsic atomic orbitals, and bond orders are Wiberg–Mayer indices in similar orbitals.", "spin_orbit_coupling": "Only degenerate radicals' first-order lowering is counted, from their PBE0 orbitals, or for a free atom from the DFT code's built-in PBE atom."}, "check_against_measurements": "On 30 measured transition metals' bond enthalpies (nearly all to F, Cl or methyl, and none of them to Zr or Hf), ωB97M-V is off by a mean of 18 kJ/mol (4.8%), and passes the marks that were set beforehand. Its changes between like molecules are 23% off, and 47 of the 49 clear ones have the right sign. The other methods' mean errors are PBE0-D3(BJ) 3.7%, r²SCAN-D4 6.2%, ωB97M(2) 5.3%, CCSD(T) 3.8% on 25. CCSD(T)'s leaves out 1 case with a free Cu atom or opposed spins, withheld by a rule made after this check showed that such values can be far off.", "check_of_the_search": "Of 139 random reactions that were searched again, with 2.5 times the effort and other random starts, 0 of 263 species and 2 of 32 saddles came out over 4 kJ/mol lower. The largest fall in a barrier was 41 kJ/mol (13%). The reaction enthalpies moved by a mean of 0.1 kJ/mol (0.04%). That leaves out 1 whose repeat hadn't ended.", "products_less_reactants": {"enthalpy_at_298_K_kJ_per_mol": {"ωB97M-V": 251.6, "PBE0-D3(BJ)": 247.3, "r²SCAN-D4": 250.5, "ωB97M(2)": 269.6, "CCSD(T)": 275.7}, "agreement": "The 5 values agree on its sign. They span 28 kJ/mol, or 11% of ωB97M-V's.", "its_parts_kJ_per_mol": {"ωB97M-V electronic energy": 261.3, "spin–orbit shift": 0.0, "PBE0-D3(BJ) zero-point energy": -12.2, "heating to 298 K": 2.4}, "PBE0-D3(BJ)_entropy_at_298_K_J_per_mol_K": 201, "ωB97M-V_Gibbs_energy_at_1_bar_kJ_per_mol": {"298 K": 192, "500 K": 150, "700 K": 108}, "D3(BJ)_dispersion's_part_of_PBE0's_value_kJ_per_mol": 28.3}, "the_broken_bond_in_PBE0-D3(BJ)": {"ligand": "iBu", "distances_Å": {"Ti–C": 2.118}, "bond_order": 0.76, "relaxed_force_constant_N_per_m": 168, "ligand's_intrinsic_charge_e": -0.42, "ligand's_Bader_charge_e": -0.54, "electronic_energy_to_part_the_unrelaxed_fragments_kJ_per_mol": 317, "their_relaxation_afterwards_kJ_per_mol": {"the rest": -20, "the ligand": -39}}, "ceilings_on_the_rate": {"method": "A rough ceiling, as no path was searched: the equilibrium constant, times the rate at which the two products would rejoin if every collision of hard spheres 5 Å across did so, and at most kT/h. A barrier to rejoining, a change of spin or the need to line up makes the real rate lower, perhaps by powers of ten. It's the forward rate alone, in the high-pressure limit, so a small molecule at a reactor's pressure can be far slower, and a surface far faster. The rates aren't checked against measurements, and an error of 10 kJ/mol changes one 8-fold at 300 °C. The methods share their entropies, whose error can be tenfold too, and isn't in the spread.", "200 °C": {"log10_of_the_rate_per_s": {"ωB97M-V": -7.4, "PBE0-D3(BJ)": -6.9, "r²SCAN-D4": -7.3, "ωB97M(2)": -9.4, "CCSD(T)": -10.0}, "spread_across_methods_in_powers_of_ten": 3.1, "in_ωB97M-V": {"set_by": "the products' parting", "ΔH_kJ_per_mol": 250, "log10_of_the_prefactor_of_exp(−ΔH/RT)_per_s": 20.3}}, "300 °C": {"log10_of_the_rate_per_s": {"ωB97M-V": -2.5, "PBE0-D3(BJ)": -2.1, "r²SCAN-D4": -2.4, "ωB97M(2)": -4.2, "CCSD(T)": -4.7}, "spread_across_methods_in_powers_of_ten": 2.6, "in_ωB97M-V": {"set_by": "the products' parting", "ΔH_kJ_per_mol": 249, "log10_of_the_prefactor_of_exp(−ΔH/RT)_per_s": 20.2}}, "400 °C": {"log10_of_the_rate_per_s": {"ωB97M-V": 0.9, "PBE0-D3(BJ)": 1.2, "r²SCAN-D4": 1.0, "ωB97M(2)": -0.5, "CCSD(T)": -1.0}, "spread_across_methods_in_powers_of_ten": 2.2, "in_ωB97M-V": {"set_by": "the products' parting", "ΔH_kJ_per_mol": 248, "log10_of_the_prefactor_of_exp(−ΔH/RT)_per_s": 20.1}}}, "species": [{"species": "Ti(iBu)(NMe2)3", "name": "tris(dimethylamido)(isobutyl)titanium", "formula": "C10H27N3Ti", "spin": "singlet", "starts_relaxed": {"by the learned potential": 40, "by DFT, until clearly higher": 2}, "in_PBE0-D3(BJ)": {"bonds_to_the_centre": [{"ligand": "iBu", "count": 1, "distances_Å": {"Ti–C": 2.118}, "bond_order": 0.76, "relaxed_force_constant_N_per_m": 168, "ligand's_intrinsic_charge_e": -0.42}, {"ligand": "NMe2", "count": 3, "distances_Å": {"Ti–N": 1.89}, "bond_order": 1.0, "relaxed_force_constant_N_per_m": 312, "ligand's_intrinsic_charge_e": -0.3}], "angles_degrees": {"C–Ti–N": [105, 108], "N–Ti–N": [111, 112]}, "centre's_charge_e": {"intrinsic": 1.31, "Bader": 2.06}, "dipole_moment_D": 1.5, "highest_filled_level_eV": -6.1, "orbital_gap_eV": 5.66, "zero_point_energy_kJ_per_mol": 959.3, "entropy_at_298_K_J_per_mol_K": 630, "strongest_harmonic_infrared_bands_[cm⁻¹,km/mol]": [[989, 379], [1218, 117], [1297, 164], [2972, 642], [3010, 261]], "atoms_Å": "Ti 0.000 0.000 0.000; C -3.335 1.869 2.429; C -2.101 1.838 1.532; C -1.053 2.810 2.057; C -1.538 0.427 1.391; H -3.755 2.876 2.506; H -4.114 1.204 2.050; H -3.077 1.534 3.439; H -2.417 2.187 0.540; H -0.715 2.499 3.050; H -0.172 2.843 1.412; H -1.453 3.823 2.145; H -1.167 0.086 2.371; H -2.349 -0.268 1.128; C -0.795 1.986 -1.864; N -0.565 0.571 -1.711; C -0.848 -0.176 -2.905; H -0.166 2.414 -2.658; H -1.841 2.206 -2.114; H -0.564 2.523 -0.938; H -0.223 0.160 -3.745; H -0.652 -1.237 -2.750; H -1.896 -0.063 -3.216; C 2.012 0.611 1.891; N 1.568 0.897 0.549; C 2.363 1.899 -0.104; H 1.970 1.502 2.532; H 3.045 0.237 1.904; H 1.381 -0.153 2.357; H 2.003 2.075 -1.118; H 3.417 1.595 -0.171; H 2.336 2.856 0.440; C 1.354 -2.675 0.455; N 0.224 -1.874 0.073; C -0.945 -2.657 -0.239; H 1.647 -3.363 -0.350; H 1.137 -3.288 1.342; H 2.213 -2.043 0.681; H -1.780 -2.013 -0.533; H -0.758 -3.350 -1.072; H -1.281 -3.252 0.621"}}, {"species": "Ti(NMe2)3", "name": "tris(dimethylamido)titanium", "formula": "C6H18N3Ti", "spin": "doublet", "⟨S²⟩_in_ωB97M-V": 0.754, "starts_relaxed": {"by the learned potential": 32, "by DFT, until clearly higher": 1}, "in_PBE0-D3(BJ)": {"bonds_to_the_centre": [{"ligand": "NMe2", "count": 3, "distances_Å": {"Ti–N": 1.912}, "bond_order": 0.94, "relaxed_force_constant_N_per_m": 294, "ligand's_intrinsic_charge_e": -0.37}], "angles_degrees": {"N–Ti–N": [120]}, "centre's_charge_e": {"intrinsic": 1.12, "Bader": 1.73}, "centre's_intrinsic_spin_population": 1.11, "dipole_moment_D": 0.0, "highest_filled_level_eV": -4.65, "orbital_gap_eV": 4.0, "zero_point_energy_kJ_per_mol": 640.9, "entropy_at_298_K_J_per_mol_K": 517, "strongest_harmonic_infrared_bands_[cm⁻¹,km/mol]": [[599, 210], [991, 456], [1292, 172], [2966, 762], [3002, 274]], "atoms_Å": "Ti 0.000 0.000 0.000; C 2.470 1.646 0.042; N 1.031 1.610 0.056; C 0.455 2.928 0.118; H 2.889 0.636 0.031; H 2.859 2.181 -0.837; H 2.869 2.151 0.934; H 0.750 3.463 1.033; H -0.637 2.882 0.096; H 0.770 3.545 -0.736; C -2.789 -0.985 0.243; N -1.807 -0.005 0.630; C -2.342 0.972 1.542; H -2.372 -1.697 -0.473; H -3.659 -0.514 -0.237; H -3.162 -1.555 1.107; H -2.731 0.500 2.455; H -1.574 1.685 1.849; H -3.170 1.542 1.092; C 1.922 -1.640 -1.560; N 0.781 -1.607 -0.683; C 0.298 -2.927 -0.370; H 1.687 -2.147 -2.507; H 2.773 -2.170 -1.108; H 2.254 -0.629 -1.811; H -0.545 -2.882 0.324; H -0.036 -3.466 -1.269; H 1.077 -3.539 0.106"}}, {"species": "iBu", "name": "isobutyl radical", "formula": "C4H9", "smiles": "[CH2]C(C)C", "spin": "doublet", "⟨S²⟩_in_ωB97M-V": 0.753}], "run_times": ["search over shapes, conformers and spins, with the learned potential OrbMol-v2, 3 runs (13 to 41 atoms): 25 to 570 s each on 4 vCPUs (AMD EPYC).", "PBE0-D3(BJ) relaxations and vibrations, in the DFT code, 2 runs (28 to 41 atoms): 239 to 439 s each on 16 vCPUs (AMD EPYC).", "single points in four functionals, with PBE0's charges and bond orders, in the DFT code, 2 runs (28 to 41 atoms): 211 to 280 s each on 16 vCPUs (AMD EPYC).", "PBE0-D3(BJ) relaxations and vibrations, in the DFT code (13 atoms): 43 s on 4 vCPUs (AMD EPYC).", "single points in four functionals, with PBE0's charges and bond orders, in the DFT code (13 atoms): 35 s on 4 vCPUs (AMD EPYC).", "CCSD(T) in a triple-zeta basis, and MP2 in a quadruple-zeta one, in the DFT code, 2 runs (28 to 41 atoms): 116 to 146 s each on one H200.", "CCSD(T) in a triple-zeta basis, and MP2 in a quadruple-zeta one, in the DFT code (13 atoms): 80 s on 8 vCPUs (AMD EPYC).", "PBE0-D3(BJ) single points of the two unrelaxed fragments, in the DFT code (28 atoms): 22 s on 16 vCPUs (AMD EPYC)."]}